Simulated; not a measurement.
{"formula": "AgFeO2", "space_group": "R-3m", "property": "surface energy and band edges", "of": {"face": "(0 1 -1 2)", "termination": "O, with AgFe at 0.56 Å beneath it as cut"}, "method": {"name": "r²SCAN+U (U = 2.5 eV on Fe) on a slab, with HSE06 for the band edges that are marked so", "program": "dft", "known_error": "Magnets with a gap are untested, and on ten faces of other crystals ionisation energies were on average 0.8 eV too low in r²SCAN and 0.4 eV off in HSE06, and up to 1.7 and 1.1 too low. No slab in those tests had a U."}, "notes": ["The slab was started in the crystal's magnetic order, and no other was tried at the face.", "The band edges are the crystal's own, and leave out the face's states in the gap.", "The moments are sizes, for each element's outermost atoms, however deep those lie. Each is within a sphere whose radius is about 0.4 of its atom's shortest bond, so a change in that bond at the face changes the value by that alone.", "With a U, the d or f electrons at a face may have several states, and no other was sought.", "The slab is bare and stoichiometric. A learned potential (PET-OMat) chose its cut and starting positions, from which r²SCAN+U relaxed it, with its middle held. A reconstruction may have been missed.", "The remaining notes are on the crystal's structure and ground state.", "In our tests on oxides, the gap in r²SCAN with a U missed measured ones by 0.5 eV on average, and was about as often too wide as too narrow.", "r²SCAN+U can choose the wrong magnetic order, or give one to a crystal that really has none."], "caution": "The crystal's structure or ground state is in some doubt; see the notes after the results.", "structure": {"cell": {"a": 3.043, "c": 18.672}, "sites": [["Ag", "3a", 0, 0, 0], ["Fe", "3b", 0, 0, 0.5], ["O", "6c", 0, 0, 0.1118]], "relaxed_in": "r²SCAN+U (U = 2.5 eV on Fe)", "starting_structure": "a measured one from the Crystallography Open Database", "slab": {"atoms": 112, "thickness_A": 17.7, "surface_cell": {"a": 8.88, "b": 8.89, "gamma": 86.6}}}, "values": {"surface_energy_J_per_m2": 0.76, "ionisation_energy_eV": 5.59, "electron_affinity_eV": 4.02, "ionisation_energy_hse06_eV": 6.13, "electron_affinity_hse06_eV": 3.74, "gap_at_face_eV": 1.35, "filled_surface_states_above_valence_top_eV": 0.22, "tensile_surface_stress_averaged_over_directions_N_per_m": 0.7, "outer_atoms_move_out_from_slab_middle_A": {"O": -0.1}, "moment_within_spheres_of_topmost_atoms_μB": {"Fe": 3.84}, "their_moment_within_spheres_in_the_crystal_μB": {"Fe": 4.01}}, "ground_state": {"method": "r²SCAN+U", "program": "dft", "energy_above_hull_meV_per_atom": 0, "magnetic_order": "antiferromagnetic"}, "notes_on_the_results": {"notes": ["The cut breaks 10.2 Fe–O (2.03 Å) bonds per nm², besides 10.2 Ag–Ag (3.04 to 3.05 Å) contacts, for the two new faces together.", "The remaining notes are on the crystal's structure and ground state.", "In its magnetic order, a distortion strains the crystal by up to 0.2%, which is averaged out in the structure that is given."]}, "run_times": {"this_property": ["The learned potential PET-OMat, first guess at the structure, which DFT may not use (16 atoms): 10 s on 4 vCPUs (Intel Xeon).", "The learned potential PET-OMat, screening and relaxations of candidate slabs, 5 runs: from 11 s (at most 96 atoms) to 2.4 min (at most 96 atoms, 9 faces) on 16 vCPUs, summing to 6.3 min.", "r²SCAN+U relaxation in a fixed cell (80 atoms, 4 k-points, spin-polarised, cell with vacuum, 5 steps): 69 s on 16 vCPUs (AMD EPYC).", "r²SCAN+U single point (80 atoms, 9 k-points, spin-polarised, cell with vacuum): 5 s on one H100 GPU.", "r²SCAN+U single point (16 atoms, 90 k-points, spin-polarised): 32 s on 4 vCPUs (Intel Xeon 6975P-C).", "r²SCAN+U relaxation in a fixed cell, 5 runs (spin-polarised, cell with vacuum): from 85 s (112 atoms, 4 k-points, 2 steps) to 4.2 min (176 atoms, 4 k-points, 4 steps) on 16 vCPUs (AMD EPYC), summing to 11 min.", "r²SCAN+U single point, 13 runs (spin-polarised): from 16 s (16 atoms, 64 k-points) to 5.6 min (48 atoms, 126 k-points, cell with vacuum) on 16 vCPUs, summing to 20 min.", "r²SCAN+U single point (16 atoms, 63 k-points, spin-polarised): 31 s on 4 vCPUs (AMD EPYC).", "r²SCAN+U single point with band energies, 3 runs (spin-polarised, cell with vacuum): from 5.8 min (96 atoms, 12 k-points, bands at 20 k-points) to 8.8 min (176 atoms, 4 k-points, bands at 14 k-points) on 16 vCPUs (AMD EPYC), summing to 21 min.", "r²SCAN+U single point with band energies (16 atoms, 48 k-points, bands at 1 k-point, spin-polarised): 17 s on 4 vCPUs (AMD EPYC).", "HSE06 single point with band energies (16 atoms, 48 k-points, bands at 8 k-points, spin-polarised): 58 s on 16 vCPUs (AMD EPYC).", "HSE06 single point, 3 runs (spin-polarised, cell with vacuum): from 3.0 min (64 atoms, 4 k-points) to 6.9 min (112 atoms, 2 k-points) on 16 vCPUs (AMD EPYC), summing to 15 min.", "Together these used 20 vCPU-hours and 5 s of an H100.", "These runs were for 4 cuts of its faces together."]}}